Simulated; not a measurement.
{"formula": "CoCrO4", "space_group": "I4_1md", "property": "Bader charges", "method": {"name": "r²SCAN+U (U = 2.3 eV on Co and 1 eV on Cr), with Bader's analysis of the density", "program": "our DFT code", "known_error": "In our tests on over 100 crystals, our DFT code's and VASP's mean charges of an element differed by 0.01 e in the median, and by about 0.3 e at most, in perchlorates, where our DFT code's match a calculation with all the electrons."}, "notes": ["Sites are numbered by element in the order of the structure's list, and are given only where an element's atoms differ by 0.05 e or more.", "A Bader charge is not an oxidation state: in a salt it's usually smaller, and in an alloy it also counts how the atoms share the space.", "Our own script averages the atoms' charges, and gives any maximum of the density on a bond between two like atoms of a non-metal or metalloid to those atoms.", "Electrons between the atoms, as in an electride, count as an atom's unless the density has a maximum there.", "The remaining notes are on the crystal's structure and ground state.", "r²SCAN+U can choose the wrong magnetic order, or give one to a crystal that really has none."], "caution": "The crystal's structure or ground state is in some doubt; see the notes after the results.", "structure": {"cell": {"a": 6.144, "c": 5.728}, "sites": [["Co", "4a", 0, 0, 0], ["Cr", "4a", 0, 0, 0.5008], ["O", "8b", 0, 0.3031, -0.0007], ["O", "8b", 0, 0.3043, 0.498]], "relaxed_in": "r²SCAN+U (U = 2.3 eV on Co and 1 eV on Cr)", "starting_structure": "a calculated one from the Alexandria database"}, "values": {"mean_charges_e": {"Co": 1.64, "Cr": 2.13, "O": -0.94}, "charges_of_unlike_sites_e": {"O1": -0.91, "O2": -0.97}, "mean_basin_volumes_Å3": {"Co": 6.8, "Cr": 6.5, "O": 10.2}}, "ground_state": {"method": "r²SCAN+U", "program": "our DFT code", "energy_above_hull_meV_per_atom": 109, "magnetic_order": "ferromagnetic"}, "notes_on_the_results": {"notes": ["The remaining notes are on the crystal's structure and ground state.", "The crystal lies 109 meV per atom above another structure of this formula, a measured one (COD 1008104) in space group Cmcm.", "The crystal comes out as a metal with its U, which suits insulators: a U favours moments, and an order of charges or orbitals that would open a gap can be missed."]}, "run_times": {"this_property": ["Our DFT code, r²SCAN+U single point with Bader charges (12 atoms, 768 k-points, spin-polarised): 16 s on 16 vCPUs (AMD EPYC)."]}}